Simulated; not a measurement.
{"formula": "Sc2PTe2", "space_group": "R-3m", "property": "orbital make-up of the electronic states", "method": {"name": "r²SCAN+rVV10, with Löwdin's projections of the states", "program": "our DFT code", "known_error": "In our tests on 61 crystals, our DFT code and VASP agreed within 0.05 eV on a centre and 1 point on a share nine times in ten, but another choice of orbitals often changes a share by 10 to 60% of itself, and typically moves a centre by 0.1 eV, or by 0.3 for an early metal's d and 0.7 for a metal's p."}, "notes": ["Our DFT code projects the states on free atoms' orbitals, made orthogonal by Löwdin's method, and our own script averages over energy, so counts and shares are approximate.", "A shell's centre is the mean energy of the middle 80% of its filled states, over all its element's atoms, and its marks are the means around their 10% and 90% points. Its count includes its share of the bonds, so a formally empty shell has one too.", "Energies are from the Fermi level, and states are counted down to −17 eV. A shell may have gaps between its marks, so its centre is a mean and needn't be a level. Weight in a distant band can pull a mark far out, and the centre too.", "Densities of states are of both spins, and are converged to about 5%, except beside narrow peaks and in dips. Those at the Fermi level are averaged over about 0.1 eV, so beside a steep edge they take in its tail.", "The rest of the states lies in shells that aren't named, such as most elements' outer s, or in no orbital, as between the atoms. Most metals' empty p shells aren't projected on, so their neighbours' counts and shares take in part of that weight.", "The d shell of Sc is wide enough to take in part of the neighbours' states, so its weight in the filled states and at the Fermi level can be too high.", "These states are calculated without spin–orbit coupling, which would split Te 5p."], "values": {"filled_shells": {"Sc 3d": {"electrons_per_atom": 1.8, "centre_eV": null, "lower_mark_eV": null, "upper_mark_eV": -0.5}, "P 3p": {"electrons_per_atom": 4.1, "centre_eV": -2.59, "lower_mark_eV": -4.0, "upper_mark_eV": -1.4}, "Te 5s": {"electrons_per_atom": 1.8, "centre_eV": -10.34, "lower_mark_eV": -11.1, "upper_mark_eV": -8.1}, "Te 5p": {"electrons_per_atom": 4.4, "centre_eV": -1.85, "lower_mark_eV": -3.6, "upper_mark_eV": -0.4}}, "states_at_the_fermi_level_per_eV_per_atom": 0.47, "mean_states_per_eV_per_atom_in_ranges_from_the_fermi_level": {"−1.5 to 0 eV": 0.77, "−0.3 to 0 eV": 0.56, "0 to 0.3 eV": 0.4, "0 to 1.5 eV": 0.28}, "shares_at_the_fermi_level_percent": {"Te 5p": 65, "Sc 3d": 27, "P 3p": 5, "Te 5s": 1, "the rest": 3}, "states_at_the_fermi_level_per_eV_per_atom_of_its_element": {"Sc 3d": 0.32, "P 3p": 0.12, "Te 5s": 0.008, "Te 5p": 0.76}}, "structure": {"cell": {"a": 3.801, "c": 30.294}, "sites": [["Sc", "6c", 0, 0, 0.3832], ["P", "3a", 0, 0, 0], ["Te", "6c", 0, 0, 0.2208]], "relaxed_in": "r²SCAN+rVV10", "starting_structure": "a calculated one from the Alexandria database"}, "ground_state": {"method": "r²SCAN+rVV10", "program": "our DFT code", "energy_above_hull_meV_per_atom": 125, "magnetic_order": "none"}, "notes_on_the_results": {"notes": ["Part of Sc 3d lies far down, among the s bands, which pull its lower mark down to −7.1 eV, and can pull its centre too, which comes out at −2.09 eV, so neither is given as a value.", "Within 1.5 eV of the Fermi level the density of states, per eV and atom and averaged over about 0.1 eV, is highest (0.94) at −1.05 eV. It stays above half of that from −2.73 to +0.03 eV, which reaches beyond those 1.5 eV. Within 1.5 eV of the Fermi level it is lowest (0.17) at +0.45 eV."]}, "run_times": {"this_property": ["Our DFT code, r²SCAN+rVV10 single point with density of states (5 atoms, 11×11×11 k-mesh, 20×20×20 k-mesh for the density of states): 22 s on 16 vCPUs (AMD EPYC)."]}}